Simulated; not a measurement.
{"formula": "CdP2", "space_group": "P4_32_12", "property": "surface energy and band edges", "of": {"face": "(1 0 1)", "termination": "Cd (out of CdP), with P (out of CdP) at 0.21 Å and P at 0.90 Å beneath it as cut"}, "method": {"name": "r²SCAN on a slab, with HSE06 for the band edges that are marked so", "program": "dft", "known_error": "In our tests on ten faces, ionisation energies were on average 0.4 eV off in HSE06 and 0.8 in r²SCAN, and up to 1.1 and 1.7 too low (MgO), and seven faces' affinities 0.3 and 0.4 eV off on average, and up to 0.9 and 1.2; the surface energy is untested."}, "notes": ["The band edges are the crystal's own, and leave out the face's states in the gap.", "The cut isn't flat, but goes round some atoms.", "The cut breaks 9.2 Cd–P (2.60 Å) and 1.8 P–P (2.22 Å) bonds per nm², for the two new faces together.", "The slab is bare and stoichiometric. A learned potential (PET-OMat) chose its cut and starting positions, from which r²SCAN relaxed it, with its middle held. A reconstruction may have been missed.", "The remaining notes are on the crystal's structure and ground state.", "The gap in r²SCAN is typically 20 to 30% too narrow, by our tests."], "caution": "Some of these results are doubtful; see the notes after them.", "values": {"surface_energy_J_per_m2": 0.73, "ionisation_energy_eV": 5.11, "electron_affinity_eV": 3.45, "ionisation_energy_hse06_eV": 5.32, "electron_affinity_hse06_eV": 3.18, "gap_at_face_eV": 0.87, "empty_surface_states_below_conduction_bottom_eV": 0.79, "tensile_surface_stress_averaged_over_directions_N_per_m": 0.4, "outer_atoms_move_out_from_slab_middle_A": {"Cd": -1.24}}, "structure": {"cell": {"a": 5.317, "c": 19.838}, "sites": [["Cd", "8b", 0.1264, 0.3477, 0.2016], ["P", "8b", 0.0202, 0.0231, 0.626], ["P", "8b", 0.1925, 0.7147, 0.4348]], "relaxed_in": "r²SCAN", "starting_structure": "a calculated one from the Materials Project", "slab": {"atoms": 72, "thickness_A": 15.4, "surface_cell": {"a": 5.32, "b": 20.54, "gamma": 90.0}}}, "ground_state": {"method": "r²SCAN", "program": "dft", "energy_above_hull_meV_per_atom": 0, "magnetic_order": "none"}, "notes_on_the_results": {"notes": ["Relaxing moves Cd atoms by up to 1.4 Å, so the values are of a face that has rearranged, and may no longer end as it was cut.", "Another cut of this face gives 0.74 J/m²."]}, "run_times": {"this_property": ["The learned potential PET-OMat, first guess at the structure, which DFT may not use (24 atoms): 11 s on 4 vCPUs (AMD EPYC).", "The learned potential PET-OMat, screening and relaxations of candidate slabs, 4 runs: from 99 s (at most 128 atoms, 1 face) to 6.2 min (at most 128 atoms, 13 faces) on 16 vCPUs (AMD EPYC), summing to 14 min.", "r²SCAN relaxation in a fixed cell, 10 runs (cell with vacuum): from 16 s (24 atoms, 16 k-points, 4 steps) to 6.6 min (120 atoms, 14 k-points, 7 steps) on 16 vCPUs (AMD EPYC), summing to 20 min.", "r²SCAN single point, 4 runs (24 atoms): from 19 s (9 k-points, cell with vacuum) to 49 s (84 k-points) on 4 vCPUs (AMD EPYC), summing to 2.0 min.", "r²SCAN single point, 12 runs: from 18 s (48 atoms, 4 k-points, cell with vacuum) to 5.6 min (120 atoms, 33 k-points, cell with vacuum) on 16 vCPUs (AMD EPYC), summing to 19 min.", "r²SCAN single point with band energies, 3 runs (cell with vacuum): from 57 s (48 atoms, 16 k-points, bands at 24 k-points) to 11 min (120 atoms, 33 k-points, bands at 13 k-points) on 16 vCPUs (AMD EPYC), summing to 14 min.", "r²SCAN single point with band energies, 2 runs (24 atoms, bands at 1 k-point): 16 s (16 k-points) and 19 s (18 k-points) on 4 vCPUs (AMD EPYC).", "HSE06 single point with band energies (24 atoms, 18 k-points, bands at 4 k-points): 69 s on 16 vCPUs (AMD EPYC).", "HSE06 single point, 3 runs (cell with vacuum): from 3.9 min (24 atoms, 9 k-points) to 81 min (48 atoms, 4 k-points) on 16 vCPUs (AMD EPYC), summing to 2.5 h.", "HSE06 single point (72 atoms, 4 k-points, cell with vacuum): 1.9 h on 32 vCPUs (AMD EPYC).", "Together these used 118 vCPU-hours.", "These runs were for 4 cuts of its faces together."]}}